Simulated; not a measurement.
{"formula": "La8As4P3S", "space_group": "R-3m", "property": "plasma frequency and Fermi velocity", "method": {"name": "r²SCAN+rVV10", "program": "The DFT code and BoltzTraP2 26.3.1", "known_error": "In our tests on 28 metals, its plasma frequencies missed the measured ones by 13% in the median and were mostly too high, most of all in the magnets Fe and FeSn, at 1.7 and 2.6 times the measured."}, "notes": ["BoltzTraP2 interpolated the bands from 146 irreducible k-points. The sums over the Fermi surface are at 300 K, without spin–orbit coupling. The plasma frequency is Drude's, unscreened. All electrons are taken to have one mean free path λ, which isn't calculated. Correlations that make electrons heavier are left out."], "structure": {"cell": {"a": 8.614, "c": 21.087}, "sites": [["La", "6c", 0, 0, 0.2483], ["La", "18h", 0.1654, 0.8346, 0.0845], ["As", "3a", 0, 0, 0], ["As", "9e", 0.5, 0, 0], ["P", "9d", 0.5, 0, 0.5], ["S", "3b", 0, 0, 0.5]], "relaxed_in": "r²SCAN+rVV10", "starting_structure": "a calculated one from the Alexandria database"}, "values": {"plasma_frequency_eV": 2.55, "rms_fermi_velocity_1e5_m_per_s": 6.24, "resistivity_times_mean_free_path_1e-16_ohm_m2": 47.3}, "ground_state": {"method": "r²SCAN+rVV10", "program": "dft", "energy_above_hull_meV_per_atom": 4, "magnetic_order": "none"}, "notes_on_the_results": {"notes": ["On their own k-mesh, these sums have 0.18 states per eV and atom at the Fermi level.", "The resistivity times λ is 47.3 × 10⁻¹⁶ Ω m² in the ab plane and 47.5 along c, with a harmonic mean of 47.3."]}, "run_times": {"this_property": ["r²SCAN+rVV10 single point with band energies, 5 runs (16 atoms, 5×5×5 k-mesh): from 15 s (bands at 65 k-points) to 49 s (bands at 320 k-points) on 16 vCPUs (AMD EPYC), summing to 2.6 min.", "BoltzTraP2, band interpolation and Boltzmann transport, 3 runs (16 atoms, 3 bands): from 3 s (32 irreducible k-points) to 4 s (65 irreducible k-points) on 4 vCPUs (AMD EPYC), summing to 10 s.", "Together these used 42 vCPU-minutes."]}}